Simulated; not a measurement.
{"formula": "U2V2O11", "space_group": "P2_1/c", "property": "electric field gradients and quadrupole couplings", "method": {"name": "r²SCAN", "program": "dft", "known_error": "In our tests on 74 crystals, 83 quadrupole couplings of various elements lay typically 10% from the measured ones, and within 25% four times in five, though small ones can be far off."}, "notes": ["The gradients are for atoms at rest. Vzz is the tensor's principal value of largest size. A coupling is the size of eQVzz/h, for the isotope's tabulated quadrupole moment Q (Stone, IAEA, INDC(NDS)-0833, 2021). A site's number counts its element's sites in the structure's order. The gradients are calculated with harder PAW data than usual, which can change the gradients at elements other than U by about a tenth.", "Spin–orbit coupling is left out, which can move the gradients at and beside U. In our tests it moved some heavy elements' by next to nothing, and Bi's in Bi₂Se₃ by over half.", "The remaining notes are on the crystal's structure and ground state.", "Where empty 5f levels set the gap, that in r²SCAN can be far narrower than a hybrid functional's, and we haven't tested it against measurement.", "With spin–orbit coupling a gap in r²SCAN is usually too narrow, so it needn't be nearer the real one than the gap without."], "caution": "Some of these results are doubtful; see the notes after them.", "values": {"sites": {"U": {"Vzz_1e21_V_per_m2": 86.9, "asymmetry": 0.27, "Vzz_axis": "towards a neighbouring O"}, "V": {"Vzz_1e21_V_per_m2": 4.0, "asymmetry": 0.76, "isotope": "51V", "quadrupole_coupling_size_MHz": 5.03, "highest_NQR_line_MHz": 1.01}, "O1": {"Vzz_1e21_V_per_m2": 4.54, "asymmetry": 0.5, "isotope": "17O", "quadrupole_coupling_size_MHz": 2.81, "highest_NQR_line_MHz": 0.807}, "O2": {"Vzz_1e21_V_per_m2": 0.3, "asymmetry": 0.95, "isotope": "17O", "quadrupole_coupling_size_MHz": 0.184, "highest_NQR_line_MHz": 0.049}, "O3": {"Vzz_1e21_V_per_m2": -3.23, "asymmetry": 0.39, "isotope": "17O", "quadrupole_coupling_size_MHz": 2.0, "highest_NQR_line_MHz": 0.582}, "O4": {"Vzz_1e21_V_per_m2": -3.54, "asymmetry": 0.44, "isotope": "17O", "quadrupole_coupling_size_MHz": 2.19, "highest_NQR_line_MHz": 0.634}, "O5": {"Vzz_1e21_V_per_m2": -0.36, "asymmetry": 0.03, "isotope": "17O", "quadrupole_coupling_size_MHz": 0.221, "highest_NQR_line_MHz": 0.066}, "O6": {"Vzz_1e21_V_per_m2": 2.4, "asymmetry": 0.54, "isotope": "17O", "quadrupole_coupling_size_MHz": 1.48, "highest_NQR_line_MHz": 0.423}}}, "structure": {"cell": {"a": 5.798, "b": 13.143, "c": 7.309, "beta": 119.81}, "sites": [["U", "4e", 0.3362, 0.1767, 0.6704], ["V", "4e", 0.2939, 0.0717, 0.1485], ["O", "2a", 0, 0, 0], ["O", "4e", -0.0043, 0.1478, 0.5498], ["O", "4e", 0.2881, 0.153, 0.3273], ["O", "4e", 0.3335, 0.1578, 0.9926], ["O", "4e", 0.3181, 0.6968, 0.7023], ["O", "4e", 0.4487, 0.0081, 0.7357]], "relaxed_in": "r²SCAN", "starting_structure": "a calculated one from the Materials Project"}, "ground_state": {"method": "r²SCAN", "program": "dft", "energy_above_hull_meV_per_atom": 12, "magnetic_order": "none"}, "notes_on_the_results": {"notes": ["Where the asymmetry is near 1, Vzz's sign and axis say little."]}, "run_times": {"this_property": ["r²SCAN single point with electric field gradients (30 atoms, 80 k-points, 800 eV cutoff): 1.9 min on 16 vCPUs (AMD EPYC)."]}}